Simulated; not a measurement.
{"formula": "PdCu4Au", "space_group": "F-43m", "property": "orbital make-up of the electronic states", "method": {"name": "r²SCAN, with Löwdin's projections of the states", "program": "our DFT code", "known_error": "In our tests on 61 crystals, our DFT code and VASP agreed within 0.05 eV on a centre and 1 point on a share nine times in ten, but another choice of orbitals often changes a share by 10 to 60% of itself, and typically moves a centre by 0.1 eV, or by 0.3 for an early metal's d and 0.7 for a metal's p."}, "notes": ["Our DFT code projects the states on free atoms' orbitals, made orthogonal by Löwdin's method, and our own script averages over energy, so counts and shares are approximate.", "A shell's centre is the mean energy of the middle 80% of its filled states, over all its element's atoms, and its marks are the means around their 10% and 90% points. Its count includes its share of the bonds, so a formally empty shell has one too.", "Energies are from the Fermi level, and states are counted down to −12 eV. A shell may have gaps between its marks, so its centre is a mean and needn't be a level. Weight in a distant band can pull a mark far out, and the centre too.", "Densities of states are of both spins, and are converged to about 5%, except beside narrow peaks and in dips. Those at the Fermi level are averaged over about 0.1 eV, so beside a steep edge they take in its tail.", "These states are calculated without spin–orbit coupling, which would split Au 5d."], "caution": "Some of these results are doubtful; see the notes after them.", "values": {"filled_shells": {"Pd 4d": {"electrons_per_atom": 9.5, "centre_eV": -2.51, "lower_mark_eV": -4.8, "upper_mark_eV": -1.2}, "Cu 3d": {"electrons_per_atom": 9.8, "centre_eV": -2.84, "lower_mark_eV": -4.6, "upper_mark_eV": -1.5}, "Au 5d": {"electrons_per_atom": 9.7, "centre_eV": -4.59, "lower_mark_eV": -5.8, "upper_mark_eV": -2.1}}, "states_at_the_fermi_level_per_eV_per_atom": 0.48, "mean_states_per_eV_per_atom_in_ranges_from_the_fermi_level": {"−1.5 to 0 eV": 0.98, "−0.3 to 0 eV": 0.39, "0 to 0.3 eV": 0.38, "0 to 1.5 eV": 0.28}, "shares_at_the_fermi_level_percent": {"Cu 3d": 18, "Pd 4d": 16, "Au 5d": 5, "the rest": 60}, "states_at_the_fermi_level_per_eV_per_atom_of_its_element": {"Pd 4d": 0.47, "Cu 3d": 0.13, "Au 5d": 0.16}}, "structure": {"cell": {"a": 6.788}, "sites": [["Pd", "4a", 0, 0, 0], ["Cu", "16e", 0.6252, 0.6252, 0.6252], ["Au", "4c", 0.25, 0.25, 0.25]], "relaxed_in": "r²SCAN", "starting_structure": "a calculated one from the Alexandria database"}, "ground_state": {"method": "r²SCAN", "program": "our DFT code", "energy_above_hull_meV_per_atom": 68, "magnetic_order": "none"}, "notes_on_the_results": {"notes": ["Within 1.5 eV of the Fermi level the density of states, per eV and atom and averaged over about 0.1 eV, is highest (4.50) at −1.40 eV. It stays above half of that from −1.58 to −1.27 eV, which reaches beyond those 1.5 eV. Within 1.5 eV of the Fermi level it is lowest (0.18) at +1.00 eV.", "The rest of the states lies in shells that aren't named, such as most elements' outer s, or in no orbital, as between the atoms. At the Fermi level it is so large that the named shells are a poor description. Most metals' empty p shells aren't projected on, so their neighbours' counts and shares take in part of that weight."]}, "run_times": {"this_property": ["Our DFT code, r²SCAN single point with density of states (6 atoms, 9×9×9 k-mesh, 17×17×17 k-mesh for the density of states): 36 s on 4 vCPUs (Intel Xeon)."]}}